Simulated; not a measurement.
{"formula": "MoCoB", "space_group": "I4/mcm", "property": "random alloy", "of": {"alloy": "(Mo1-xCox)2B", "x": 0.5}, "method": {"name": "r²SCAN on a special quasirandom cell of 48 atoms, at 0 K and without the entropy of mixing", "program": "The DFT code, and icet 4.0 for the arrangement", "known_error": "We have no test on such alloys, and in our tests on eight alloys of two metals, the mixing energy missed the measured or fitted one by 17 meV per atom on average, and by 48 in Cu–Au."}, "notes": ["In our tests on metals, r²SCAN made strong magnets' moments 14% too large on average, and gave moments to many that have no magnetic order, which can also shift a mixing energy.", "r²SCAN puts the magnetic metals Cr, Fe and Co too low in energy beside many of their compounds, so one that has been made can seem unstable, most of all where that element is among its competing phases. In our tests, the formation energies of CoSb, Co₂P, Zr₂Co, HfCo₂, FeGe, FeSi and Cr₃Si lay about 0.1 to 0.2 eV per atom above measured ones, but those of Pt's alloys with Cr or Fe (CrPt₃, FePt, FePt₃ and Fe₃Pt) lay about as far below."], "caution": "Some of these results are doubtful; see the notes after them.", "structure": {"cell": {"a": 5.278, "c": 4.518}, "sites": [[{"Mo": 0.5, "Co": 0.5}, "8h", 0.1688, 0.6688, 0], ["B", "4a", 0, 0, 0.25]], "relaxed_in": "r²SCAN", "starting_structure": "one between the relaxed Mo2B and Co2B, both begun in the structure of Mo2B, which is a measured one from the Crystallography Open Database"}, "values": {"mixing_energy_meV_per_atom": 120.4, "interaction_parameter_eV_per_shared_site": 0.723, "formation_energy_eV_per_atom": -0.134, "net_spin_moment_μB_per_atom": 0.4, "mean_sizes_of_spin_moments_in_atomic_spheres_μB": {"Co": 1.21, "Mo": 0.05}, "density_g_per_cm3": 8.74, "volume_Å3_per_atom": 10.49, "volume_above_vegards_law_percent": 2.2}, "ground_state": {"method": "r²SCAN", "program": "dft", "energy_above_hull_meV_per_atom": 250}, "notes_on_the_results": {"notes": ["Those differ slightly, which adds to the error of any difference between the runs, and can by itself fail a check.", "By a learned potential, Mo2B would distort in this structure and gain 7 meV per atom. Its energy and volume leave that out, while the alloy's cell was free to distort, so the mixing energy may be too low, and the departure from Vegard's law may be the distortion's.", "Among measured and predicted phases the hull is of Mo2CoB2 (Immm) and Co, and lies 130 meV per atom below the end members in this structure, from which the mixing energy is taken.", "The mixing energy takes the end members on the cell's own k-points, and would be 120.6 meV per atom with them on their usual meshes. In our tests on small cells of metals, the k-points left errors of up to 4 meV per atom in the mixing energy.", "The cell's spins were started in the ferromagnetic order that was found for Co2B. No other start was tried, so a lower state may exist, and a real alloy's spins may be disordered. The mixing energy is taken from each end member's own lowest state, which for Mo2B has no moments.", "The structure is the supercell's average, in Mo2B's symmetry, and the atoms lie up to 0.32 Å from its sites. A learned potential took the relaxation's first steps, and DFT finished it.", "The formation energy is relative to ferromagnetic fcc Co (lower in r²SCAN than its usual form), bcc Mo and α-rhombohedral B.", "Another structure of this formula, a measured one (COD 2105413) in space group Pnma, lies 245 meV per atom below the crystal. That structure has a formation energy of −0.379 eV per atom and 10.1 Å³ per atom, and is listed with 12 atoms in its primitive cell. On its own mesh of k-points, that structure's gap is zero in r²SCAN."]}, "run_times": {"this_property": ["r²SCAN single point, 11 runs: from 4 s (6 atoms, 8×8×8 k-mesh, light settings) to 12 s (12 atoms, 256 k-points, spin-polarised, light settings) on 4 vCPUs (AMD EPYC), summing to 82 s.", "r²SCAN relaxation (6 atoms, 8×8×8 k-mesh, 5 steps): 7 s on 4 vCPUs (AMD EPYC).", "r²SCAN relaxation (6 atoms, 11×11×11 k-mesh, 4 steps): 6 s on 16 vCPUs (AMD EPYC).", "r²SCAN single point with band energies (6 atoms, 9×9×9 k-mesh, bands at 248 k-points): 8 s on 4 vCPUs (AMD EPYC).", "The learned potential PET-OMat, first guess at the structure, which DFT may not use (6 atoms): 9 s on 4 vCPUs (AMD EPYC).", "r²SCAN single point, 14 runs: from 4 s (6 atoms, 576 k-points, spin-polarised, light settings) to 31 s (24 atoms, 144 k-points, spin-polarised, light settings) on 4 vCPUs, summing to 3.2 min.", "r²SCAN single point, 2 runs (spin-polarised): 22 s (12 atoms, 864 k-points) and 12 min (48 atoms, 6×6×6 k-mesh) on 16 vCPUs (Intel Xeon).", "r²SCAN relaxation (6 atoms, 9×9×9 k-mesh, spin-polarised, 7 steps): 22 s on 4 vCPUs (Intel Xeon).", "r²SCAN relaxation, 6 runs (spin-polarised): from 7 s (12 atoms, 360 k-points, 7 steps) to 14 min (48 atoms, 96 k-points, 6 steps) on 16 vCPUs, summing to 15 min.", "r²SCAN single point (6 atoms, 576 k-points, spin-polarised, light settings): 2.3 min on 4 vCPUs (Intel Xeon).", "r²SCAN single point with band energies (6 atoms, 12×12×12 k-mesh, bands at 349 k-points, spin-polarised): 8 s on 16 vCPUs (Intel Xeon).", "The learned potential PET-OMat, relaxations of the shaken end members, with the choice of their supercell (48 atoms): 29 s on 4 vCPUs (AMD EPYC).", "icet and the learned potential PET-OMat, search for a special quasirandom structure, and its relaxation to start DFT from (48 atoms): 30 s on 4 vCPUs (AMD EPYC).", "Together these used 8.1 vCPU-hours.", "Its runs, timed or not, include those on its pure end members."]}}